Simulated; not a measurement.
{"formula": "Sr2FeTcO6", "space_group": "I4/m", "property": "magnetic ordering temperature, exchange couplings and magnons", "method": {"name": "r²SCAN linear response, with a classical Monte Carlo", "program": "The DFT code and UppASD 6.0.2"}, "notes": ["The spins are turned slightly, with all the electrons free to relax, and the energy is mapped on E = −Σ J e·e over pairs of unit vectors, so a positive J favours parallel spins.", "The response leaves out the U with which the crystal was relaxed.", "The Curie–Weiss temperature is much rougher than an ordering temperature, and can have the wrong sign where couplings compete.", "A coupling's neighbours are the number of such pairs that an atom of its first site has, on average.", "The remaining notes are on the crystal's structure and ground state.", "r²SCAN+U can choose the wrong magnetic order, or give one to a crystal that really has none."], "caution": "Some of these results are doubtful; see the notes after them.", "structure": {"cell": {"a": 5.535, "c": 7.921}, "sites": [["Sr", "4d", 0, 0.5, 0.25], ["Fe", "2a", 0, 0, 0], ["Tc", "2b", 0, 0, 0.5], ["O", "4e", 0, 0, 0.2539], ["O", "8h", 0.2233, 0.2845, 0]], "relaxed_in": "r²SCAN+U (U = 2.5 eV on Fe)", "starting_structure": "a guess, made by putting other elements into another crystal's structure, and relaxing or resizing it with learned potentials"}, "values": {"curie_temperature_K": 174, "mean_field_temperature_K": 230, "curie_weiss_temperature_K": 230, "model_keeps_the_order": true, "magnon_bandwidth_meV": 80, "mean_spins_with_what_they_induce_μB": {"Fe": 3.0}, "chief_couplings": [{"pair": "Fe–Fe", "distance_Å": 5.54, "neighbours": 4, "J_meV": 6.64}, {"pair": "Fe–Fe", "distance_Å": 5.57, "neighbours": 8, "J_meV": 6.22}, {"pair": "Fe–Fe", "distance_Å": 7.83, "neighbours": 4, "J_meV": -5.15}, {"pair": "Fe–Fe", "distance_Å": 7.92, "neighbours": 2, "J_meV": -5.86}, {"pair": "Fe–Fe", "distance_Å": 9.61, "neighbours": 16, "J_meV": 0.29}, {"pair": "Fe–Fe", "distance_Å": 9.66, "neighbours": 8, "J_meV": 0.28}]}, "ground_state": {"method": "r²SCAN+U", "program": "dft", "energy_above_hull_meV_per_atom": 0, "magnetic_order": "ferrimagnetic"}, "notes_on_the_results": {"notes": ["An oxide or a halide without a gap is often a false metal, whose couplings can be far from the real crystal's.", "In this calculation it is a metal. The moment on Tc (1.25 μB) counts as induced, and not as a spin. Induced moments are by Hirshfeld's partitioning.", "All of one atom's couplings add up to: Fe +59.4 meV. The model fades them out between 12 and 24 Å, and each sum is of the faded ones, though the chief couplings are given whole.", "In the model this order is stable against every small turn, so no spiral, canting or other order lies lower.", "Couplings that oppose this order cancel 35% of those that favour it. The Monte Carlo's figure is sensitive to errors in that share.", "The magnons are from linear spin-wave theory without anisotropy, and the stiffness D of ħω = Dq² is 268 meV Å², the geometric mean of three principal values that run from 240 to 290. That is an exchange stiffness A of 2.7 pJ/m. But the long waves depend too much on distant couplings for that to be given as a value. The higher magnons would be broadened by the electrons' spin flips.", "The response is on a k-mesh of 729 points, with a smearing of 0.1 eV.", "A metal's distant couplings converge slowly. In our test on 142 metals of up to 16 atoms, by the force theorem, a k-mesh 1.5 times as fine, with the couplings faded out by 36 Å, changed the mean-field temperature by a median 1%. It changed those stiffnesses and magnon speeds that we would give as values by a median 3%, and one in ten by over 14%, and it reversed the order's stability against small turns in 9 of the metals.", "The remaining notes are on the crystal's structure and ground state.", "The Tc ions lie on a symmetry axis and, by a rough count from the net moment, may have their d level partly filled. Uniform strains that split it led to no clearly lower state, but no run started from a Jahn–Teller distortion that alternates from ion to ion. So r²SCAN+U could have missed a gap that needs such a distortion, or an order of the orbitals or charges.", "The crystal comes out as a metal with its U, which suits insulators: a U favours moments, and an order of charges or orbitals that would open a gap can be missed."]}, "run_times": {"this_property": ["r²SCAN single point (10 atoms, 5×5×5 k-mesh, spin-polarised, light settings): 13 s on 4 vCPUs (Intel Xeon).", "r²SCAN single point with exchange couplings (10 atoms, 9×9×9 k-mesh, spin-polarised): 8.3 min on 4 vCPUs (Intel Xeon).", "UppASD, classical Heisenberg Monte Carlo temperature scan with the model's ground state and spin waves (1 spin and 229 couplings per cell, supercells of some thousands of spins): 3.6 min on 2 vCPUs (AMD EPYC).", "Together these used 41 vCPU-minutes."]}}